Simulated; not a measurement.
{"formula": "Ba2EuReO6", "space_group": "I4/m", "property": "magnetic ordering temperature, exchange couplings and magnons", "method": {"name": "r²SCAN+U (U = 5.4 eV on Eu) linear response, with a classical Monte Carlo", "program": "The DFT code and UppASD 6.0.2", "known_error": "Our tests had too few crystals with such spins to give its error."}, "notes": ["The spins are turned slightly, with all the electrons free to relax, and the energy is mapped on E = −Σ J e·e over pairs of unit vectors, so a positive J favours parallel spins.", "The response is on a k-mesh of 576 points, with 112 empty bands and a smearing of 0.1 eV.", "The Curie–Weiss temperature is much rougher than an ordering temperature, and can have the wrong sign where couplings compete.", "The values leave out spin–orbit coupling.", "The remaining notes are on the crystal's structure and ground state.", "r²SCAN can make the volume of a compound of divalent Eu 5% too small. It also binds trivalent Eu too weakly, by about 0.6 eV for each Eu atom beyond its usual error, in our test against measurement.", "The magnetic orders were compared without spin–orbit coupling, which is strong on Re, and can change which is lowest.", "r²SCAN can give a metal moments that are too large, or that the real one lacks, and can choose the wrong order."], "caution": "Some of these results are doubtful; see the notes after them.", "values": {"curie_temperature_K": null}, "structure": {"cell": {"a": 5.99, "c": 8.535}, "sites": [["Ba", "4d", 0, 0.5, 0.25], ["Eu", "2a", 0, 0, 0], ["Re", "2b", 0, 0, 0.5], ["O", "4e", 0, 0, 0.2726], ["O", "8h", 0.2407, 0.3058, 0]], "relaxed_in": "r²SCAN", "starting_structure": "a calculated one from the Open Quantum Materials Database"}, "ground_state": {"method": "r²SCAN", "program": "dft", "energy_above_hull_meV_per_atom": 0, "magnetic_order": "ferromagnetic"}, "notes_on_the_results": {"notes": ["None of the figures below is given as a value, since its Eu has the moment of the trivalent ion, whose real orbital moment cancels its spin, so that the real crystal may lack the model's spins on Eu.", "An oxide or a halide without a gap is often a false metal, whose couplings can be far from the real crystal's.", "In this calculation it is a metal. Its spins are Eu 7.98 μB, with what they induce around them. The moment on Re (0.57 μB) counts as induced, and not as a spin.", "The chief couplings in meV, each with the first atom's number of such neighbours: Eu–Eu +1.77 (4 at 5.99 Å), +1.79 (8 at 6.01 Å), +0.44 (4 at 8.47 Å), +0.53 (2 at 8.53 Å), +0.14 (16 at 10.39 Å), +0.15 (8 at 10.43 Å).", "All of one atom's couplings add up to: Eu +25.7 meV. The model fades them out between 7 and 14 Å, and each sum is of the faded ones, though the chief couplings are given whole.", "In the model this order is stable against every small turn, so no spiral, canting or other order lies lower.", "In a classical Monte Carlo (UppASD) it orders at 84 K, against 99 K in mean field. The Curie–Weiss temperature is +99 K.", "Magnons, by UppASD's linear spin-wave theory without anisotropy: their band is 7.9 meV wide, and the stiffness D of ħω = Dq² is 48 meV Å². That is an exchange stiffness A of 0.99 pJ/m. The higher magnons would be broadened by the electrons' spin flips.", "The remaining notes are on the crystal's structure and ground state.", "The crystal's relaxation began in space group P-1 with 10 atoms in the primitive cell, and ended within 0.03 Å of the higher symmetry of space group I4/m.", "Its Eu has a moment of about 6 μB, which marks it as trivalent, or nearly so. The real trivalent ion has no moment in its ground state, since its orbital moment, which is left out here, cancels its spin. r²SCAN also puts its one empty majority-spin 4f level at or just above the Fermi level, which closes any real gap or makes it far too narrow.", "r²SCAN puts europium's filled 4f states too high, which often closes a gap, and then makes its magnetic order unreliable. In that functional the crystal's electrons nearly fill whole bands, so the real one may well be a semiconductor."]}, "run_times": {"this_property": ["r²SCAN+U single point (10 atoms, 5×5×5 k-mesh, spin-polarised, light settings): 26 s on 16 vCPUs (Intel Xeon).", "r²SCAN+U single point with exchange couplings (10 atoms, 576 k-points, spin-polarised): 30 min on 16 vCPUs (Intel Xeon).", "UppASD, classical Heisenberg Monte Carlo temperature scan with the model's ground state and spin waves (1 spin and 39 couplings per cell, supercells of some thousands of spins): 22 s on 16 vCPUs (AMD EPYC).", "Together these used 8.3 vCPU-hours."]}}